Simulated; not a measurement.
{"title": "On ZnF₂(110), one Zn atom takes 2 NH₃", "sort": "ligand addition", "process": "A model of a step in thermal atomic layer etching. Materials and reagents are varied systematically, so this pair needn't be a known or workable etch.", "surface": "ZnF₂(110). The reacting atom is one of the top Zn atoms, chosen for its low coordination. It starts with 5 F as neighbours, of which no F is terminal.", "notation": "Each energy is that of its equation's right side less the left, so it's negative where energy is released. What isn't in square brackets is a gas.", "series": [{"series": "On fluorides and fluorinated surfaces, a metal atom takes 2 NH₃", "what_changes": "the surface", "here": "ZnF₂(110)"}, {"series": "On the (110) face of a rutile difluoride, a metal atom takes 2 NH₃", "what_changes": "the compound", "here": "ZnF₂"}, {"series": "On ZnF₂(110), one Zn atom takes 2 of a neutral base", "what_changes": "the ligand", "here": "NH₃"}, {"series": "On ZnF₂(110), one Zn atom takes one NH₃ after another", "what_changes": "their number", "here": 2}], "method": {"slab": "The slab was cut from the crystal, at r²SCAN+rVV10's lattice, as a stoichiometric and nonpolar one whose ending the learned potential PET-MAD chose. Both its sides were relaxed in r²SCAN+rVV10 before its lowest atoms were held. For this record DFT relaxed all but the 40 held atoms of the slab's 144 (Zn₄₈F₉₆), in a periodic cell of 13.24 by 14.13 Å at 62° (1.65 nm²) that is 30 Å high.", "dft": "Plane-wave PAW DFT in our DFT code, with a cutoff of 570 eV (around which the plane waves fade out), the Γ point alone, Gaussian smearing of 0.02 eV and a dipole correction. Each gas is one molecule in a box, at the same cutoff. Structures were converged on r²SCAN+rVV10's own forces, to 0.03 eV/Å unless a doubt says otherwise, by our optimiser, in which a learned potential only chooses the next point. Each energy is then a single point with a search for lower electronic states, magnetic ones included. The values in HSE06-D3(BJ), rev-vdW-DF2, RPBE and ωB97M-V are such single points on r²SCAN+rVV10's structures, and not those methods' own minima or saddles. RPBE has no dispersion term, so can put a state that dispersion binds, as it does a large adsorbed molecule, far too high.", "search": "Each changed surface was searched with the potential PET-MAD-S 1.6, learned from r²SCAN without spin, with D3(BJ) added, in 144 to 624 relaxations from random starts, short hot dynamics, ligands placed anew and hops of anions. Only forms in which every ligand is whole and bonded to the reacting atom, and no other metal atom has moved by over 1.6 Å, were counted. Those counts include a deeper search, from new starts and with more moves of anions, for the surface with 2 NH₃ on its Zn atom and the surface without its Zn atom and 2 F. The vacancy was also searched without the limit on moves. Molecules' shapes and spins were searched with the learned potential OrbMol-v2. DFT relaxed the lowest one or few of each, and its own lowest is given. A lower form may exist.", "crystal": "The bulk crystal is ZnF₂ in the space group P4_2/mnm, relaxed in r²SCAN+rVV10, with a 5×5×7 mesh of k-points."}, "known_errors": ["This sort of step hasn't been checked against measurements on surfaces.", "A search with twice the effort and another seed led DFT to a form of one of the changed surfaces over 0.1 eV lower in 11 of 46 repeated cases (by up to 1.33 eV). Those repeats were made without any deeper search. On halides, slabs with 1.5 to 2.1 times the atoms changed 12 cases' energies by 0.076 eV on average (2.1% of their mean size), and by at most 0.22. VASP, on the same structures and where it found the same total moments, changed 26 cases' energies by 0.035 eV on average (1.3% of their mean size), and by at most 0.18. A finer k-mesh changed 24 cases' energies by 0.007 eV on average (0.2% of their mean size), and by at most 0.08.", "With two or more ligands on the atom, one search alone can miss a far lower form. ", "Molecules and crystals passed our check of the changes between like cases, against measured or tabulated enthalpies, which include the vibrations that these energies lack. r²SCAN+rVV10's mean errors, with their shares of the enthalpies' mean size, were 0.17 eV (5%) for 19 sublimations of halides, 0.10 eV (9%) for 13 gaseous dimers and adducts, 0.31 eV (33%) for 9 gas reactions that each exchange two to four F for Cl (half of it from InF₃ alone) and 0.33 eV (35%) for 4 reactions that form gaseous acetylacetonates. In the first two groups its values mostly lie above the enthalpies. On r²SCAN+rVV10's structures the four shares were 4, 8, 50 and 52% in HSE06-D3(BJ); 11, 10, 39 and 46% in rev-vdW-DF2; 43, 42, 41 and 53% in RPBE; 4, 5, 35 and 24% in ωB97M-V.", "Energies are electronic ones, extrapolated to no smearing, with no zero-point, thermal or entropy terms and no spin–orbit coupling. They hold for this slab and coverage, and the slab's size wasn't varied for this case.", "These are differences between minima. No barrier was calculated, nor any decomposition of the ligands, and each gas is the one written molecule, though some would condense or form larger ones."], "values": [{"quantity": "energy to take up the last ligand", "definition": "[the surface with 1 NH₃ on its Zn atom] + NH₃ → [the surface with 2 NH₃ on its Zn atom]", "eV": {"r²SCAN+rVV10": -0.28, "HSE06-D3(BJ)": -0.29, "rev-vdW-DF2": -0.38, "RPBE": -0.26, "ωB97M-V": -0.29}, "agreement": "The 4 methods with dispersion agree on the sign, and span 0.10 eV, or 36% of r²SCAN+rVV10's value. RPBE, without dispersion, has the same sign as r²SCAN+rVV10."}, {"quantity": "energy for the atom to leave with its ligands", "definition": "[the surface with 2 NH₃ on its Zn atom] → [the surface without its Zn atom and 2 F] + ZnF₂(NH₃)₂", "eV": {"r²SCAN+rVV10": 4.12, "HSE06-D3(BJ)": 3.67, "rev-vdW-DF2": 3.41, "RPBE": 1.88, "ωB97M-V": 3.96}, "agreement": "The 4 methods with dispersion agree on the sign, and span 0.71 eV, or 17% of r²SCAN+rVV10's value. RPBE, without dispersion, has the same sign as r²SCAN+rVV10."}, {"quantity": "energy for the atom to leave as its plain halide", "definition": "[the starting surface] → [the surface without its Zn atom and 2 F] + ZnF₂", "eV": {"r²SCAN+rVV10": 4.03, "HSE06-D3(BJ)": 3.59, "rev-vdW-DF2": 3.09, "RPBE": 1.83, "ωB97M-V": 3.85}, "agreement": "The 4 methods with dispersion agree on the sign, and span 0.94 eV, or 23% of r²SCAN+rVV10's value. RPBE, without dispersion, has the same sign as r²SCAN+rVV10."}, {"quantity": "energy of the whole removal from this site", "definition": "[the starting surface] + 2 NH₃ → [the surface without its Zn atom and 2 F] + ZnF₂(NH₃)₂", "eV": {"r²SCAN+rVV10": 2.19, "HSE06-D3(BJ)": 1.86, "rev-vdW-DF2": 1.54, "RPBE": 0.66, "ωB97M-V": 2.11}, "agreement": "The 4 methods with dispersion agree on the sign, and span 0.65 eV, or 30% of r²SCAN+rVV10's value. RPBE, without dispersion, has the same sign as r²SCAN+rVV10."}, {"quantity": "energy of the vacancy's healing", "definition": "[the surface without its Zn atom and 2 F] → [the surface without its Zn atom and 2 F, with its other metal atoms free to change sites]", "eV": {"HSE06-D3(BJ)": -0.65, "rev-vdW-DF2": -0.64, "RPBE": -0.57, "ωB97M-V": -0.68}}, {"quantity": "energy of the whole removal from the bulk crystal", "definition": "[one Zn atom's share of the bulk crystal] + 2 NH₃ → ZnF₂(NH₃)₂", "eV": {"r²SCAN+rVV10": 1.01, "HSE06-D3(BJ)": 0.85, "rev-vdW-DF2": 0.62, "RPBE": 0.1, "ωB97M-V": 0.99}, "agreement": "The 4 methods with dispersion agree on the sign, and span 0.39 eV, or 39% of r²SCAN+rVV10's value. RPBE, without dispersion, has the same sign as r²SCAN+rVV10."}], "notes": ["In the search for the surface with 2 NH₃ on its Zn atom, the learned potential met a form 1.01 eV below its own lowest, in which a ligand was no longer bonded to the reacting atom, and which DFT didn't calculate. That form was passed over, so the state may be metastable.", "The energies of leaving and removal are to the vacancy at the atom's own site. Adding the energy of healing gives them once its neighbours have moved."], "states": {"about": "All of these are r²SCAN+rVV10's, unless a key names another method. An atom's number is its place in the cell, and a bonded neighbour is any atom within about 1.3 times the sum of the covalent radii. A slab's gap and edges are those of the whole thin slab at its k-points, surface states and underside included, so they aren't the material's own. Where a molecule has no bound empty level, its LUMO is a state of its box. The dipole is the whole cell's, and is positive where its positive end is on top. Numbers differ from state to state. Positions are those of the reacting atom, its ligands and their bonded neighbours, or of the atoms around a vacancy, with the vacuum along +z.", "each": [{"state": "the starting surface", "formula": "Zn₄₈F₉₆", "bonded_neighbours_Å": {"Zn43": "F87 1.96, F100 2.00, F120 2.00, F97 2.00, F123 2.00"}, "bonds_that_tie_it_to_the_surface_Å": {"Zn43": [1.96, 2.0, 2.0, 2.0, 2.0]}, "bader_charges_e": {"Zn43": 1.52}, "gap_eV": {"r²SCAN+rVV10": 3.79, "HSE06-D3(BJ)": 5.55}, "band_edges_from_the_vacuum_eV": {"r²SCAN+rVV10": {"highest_filled": -8.34, "lowest_empty": -4.55}, "HSE06-D3(BJ)": {"highest_filled": -9.63, "lowest_empty": -4.08}}, "dipole_e_Å": -0.05, "positions_Å": "Zn43 9.98 6.24 13.81; F87 9.83 6.24 11.85; F97 11.22 4.68 13.87; F100 11.22 7.80 13.88; F120 8.77 4.68 14.12; F123 8.77 7.80 14.12"}, {"state": "the surface with 1 NH₃ on its Zn atom", "formula": "Zn₄₈NH₃F₉₆", "other_starts_relaxed_by_dft_lie_higher_by_eV": [0.03], "bonded_neighbours_Å": {"Zn43": "F87 2.03, F120 2.07, F123 2.07, F100 2.10, F97 2.10, N145 2.03"}, "bonds_that_tie_it_to_the_surface_Å": {"Zn43": [2.03, 2.07, 2.07, 2.1, 2.1]}, "ligands'_bonds_to_metal_atoms_Å": ["NH₃: N145–Zn43 2.03"], "rise_from_its_starting_place_Å": 0.17, "bader_charges_e": {"Zn43": 1.47, "N145": -1.12, "sum over the ligands": 0.16}, "gap_eV": {"r²SCAN+rVV10": 3.82, "HSE06-D3(BJ)": 5.59}, "dipole_e_Å": 0.5}, {"state": "the surface with 2 NH₃ on its Zn atom", "formula": "Zn₄₈N₂H₆F₉₆", "other_starts_relaxed_by_dft_lie_higher_by_eV": [0.01, 0.01, 0.17], "bonded_neighbours_Å": {"Zn43": "F120 2.05, F123 2.09, F100 2.13, N149 2.05, N145 2.12"}, "bonds_that_tie_it_to_the_surface_Å": {"Zn43": [2.05, 2.09, 2.13]}, "ligands'_bonds_to_metal_atoms_Å": ["NH₃: N145–Zn43 2.12", "NH₃: N149–Zn43 2.05"], "rise_from_its_starting_place_Å": 1.21, "bader_charges_e": {"Zn43": 1.42, "N145": -1.14, "N149": -1.14, "sum over the ligands": 0.27}, "gap_eV": {"r²SCAN+rVV10": 3.78, "HSE06-D3(BJ)": 5.54}, "band_edges_from_the_vacuum_eV": {"r²SCAN+rVV10": {"highest_filled": -7.06, "lowest_empty": -3.29}, "HSE06-D3(BJ)": {"highest_filled": -8.35, "lowest_empty": -2.81}}, "dipole_e_Å": 1.16, "positions_Å": "Zn43 9.73 6.41 15.01; F100 11.15 7.85 14.35; F120 8.77 4.73 14.34; F123 8.69 7.81 13.86; N145 8.58 7.34 16.53; H146 8.98 7.47 17.45; H147 7.76 6.74 16.60; H148 8.19 8.23 16.23; N149 11.03 5.53 16.34; H150 10.85 5.71 17.32; H151 11.96 5.90 16.10; H152 11.12 4.53 16.22"}, {"state": "NH₃", "formula": "NH₃", "bader_charges_e": {"N1": -1.05}}, {"state": "the surface without its Zn atom and 2 F", "formula": "Zn₄₇F₉₄", "other_starts_relaxed_by_dft_lie_higher_by_eV": [0.1, 0.11], "bonded_neighbours_Å": {"F86": "Zn15 1.92, Zn17 1.93", "F96": "Zn42 1.90, Zn22 1.92", "F99": "Zn24 1.90, Zn43 1.91", "F119": "Zn42 1.91, Zn36 1.92", "Zn43": "F128 1.88, F99 1.91, F90 1.99, F124 2.08, F102 2.10", "Zn36": "F131 1.91, F119 1.92, F121 1.96, F118 2.06, F120 2.14", "Zn38": "F128 1.93, F132 1.93, F131 1.95, F123 2.15, F122 2.17, F121 2.22", "Zn22": "F127 1.92, F96 1.92, F97 1.97, F94 2.00, F95 2.18"}, "gap_eV": {"r²SCAN+rVV10": 3.79, "HSE06-D3(BJ)": 5.56}, "dipole_e_Å": 0.13, "positions_Å": "Zn22 13.20 4.50 13.74; Zn36 6.74 4.86 13.82; Zn38 6.72 7.88 14.09; Zn43 10.00 9.27 13.84; F86 9.79 6.23 11.87; F96 11.29 4.52 13.95; F99 11.41 7.98 13.91; F119 8.34 4.06 14.52"}, {"state": "ZnF₂(NH₃)₂", "formula": "ZnN₂H₆F₂", "bonded_neighbours_Å": {"Zn1": "F2 1.82, F3 1.82, N8 2.11, N4 2.11"}, "bader_charges_e": {"Zn1": 1.34, "F2": -0.79, "F3": -0.79, "N4": -1.09, "N8": -1.09}, "homo_lumo_gap_eV": {"r²SCAN+rVV10": 5.24, "HSE06-D3(BJ)": 6.14}, "positions_Å": "Zn1 7.25 8.68 8.47; F2 6.93 9.73 7.01; F3 6.40 7.92 9.89; N4 8.62 9.87 9.55; H5 8.52 10.81 9.19; H6 9.60 9.64 9.57; H7 8.27 9.84 10.50; N8 7.97 6.97 7.46; H9 7.44 6.18 7.82; H10 8.95 6.73 7.48; H11 7.70 7.12 6.49"}, {"state": "ZnF₂", "formula": "ZnF₂", "bonded_neighbours_Å": {"Zn1": "F3 1.71, F2 1.71"}, "bader_charges_e": {"Zn1": 1.36, "F3": -0.68}}, {"state": "the surface without its Zn atom and 2 F, with its other metal atoms free to change sites", "formula": "Zn₄₇F₉₄", "other_starts_relaxed_by_dft_lie_higher_by_eV": [0.11], "bonded_neighbours_Å": {"Zn38": "F122 1.93, F86 1.97, F96 2.01, F120 2.03, F131 2.03", "F86": "Zn38 1.97, Zn15 2.03, Zn17 2.03", "F96": "Zn42 1.98, Zn38 2.01, Zn22 2.12", "F120": "Zn24 2.03, Zn43 2.03, Zn38 2.03", "Zn43": "F122 1.93, F90 1.97, F101 2.01, F120 2.03, F123 2.03", "Zn42": "F82 1.96, F96 1.98, F115 2.00, F93 2.01, F131 2.02", "Zn24": "F128 1.94, F127 1.94, F120 2.03, F98 2.03, F99 2.14, F97 2.14", "Zn36": "F119 1.88, F130 1.91, F117 2.01, F118 2.07, F131 2.07"}, "gap_eV": {"r²SCAN+rVV10": 3.79, "HSE06-D3(BJ)": 5.55}, "dipole_e_Å": 0.3}]}, "run_times": ["r²SCAN+rVV10 relaxation in our DFT code, with the learned potential PET-MAD choosing the steps, 12 runs (141 to 152 atoms): 34 to 262 s each on 16 vCPUs (AMD EPYC, Intel Xeon).", "r²SCAN+rVV10 single point in our DFT code, with a search for lower electronic states, 12 runs (141 to 152 atoms): 64 to 350 s each on 16 vCPUs (AMD EPYC, Intel Xeon).", "search for low forms with the learned potential PET-MAD and D3(BJ), 6 runs (141 to 152 atoms): 907 to 4,785 s each on 16 vCPUs (AMD EPYC, Intel Xeon).", "search for low forms with the learned potential PET-MAD and D3(BJ), 2 runs (141 to 144 atoms): 1,988 to 2,667 s each on 32 vCPUs (AMD EPYC, Intel Xeon).", "rev-vdW-DF2 single point in our DFT code, with a search for lower electronic states, 5 runs (141 to 152 atoms): 45 to 255 s each on 16 vCPUs (AMD EPYC, Intel Xeon).", "RPBE single point in our DFT code, with a search for lower electronic states, 5 runs (141 to 152 atoms): 33 to 74 s each on 16 vCPUs (AMD EPYC, Intel Xeon 6975P-C).", "HSE06-D3(BJ) single point in our DFT code, with a search for lower electronic states, 3 runs (141 to 148 atoms): 16 to 24 s each on one H200.", "ωB97M-V single point in our DFT code, with a search for lower electronic states, 3 runs (141 to 148 atoms): 42 to 47 s each on one H200.", "HSE06-D3(BJ) single point in our DFT code, with a search for lower electronic states, 2 runs (141 to 152 atoms): 18 to 21 s each on one H100.", "ωB97M-V single point in our DFT code, with a search for lower electronic states (152 atoms): 1,883 s on 16 vCPUs (Intel Xeon).", "search for a molecule's low forms with the learned potential OrbMol-v2, 3 runs (3 to 11 atoms): 10 to 17 s each on 8 vCPUs (AMD EPYC, Intel Xeon).", "r²SCAN+rVV10 relaxation of a molecule in our DFT code, with the learned potential OrbMol-v2 choosing the steps, 3 runs (3 to 11 atoms): 15 to 30 s each on 16 vCPUs (AMD EPYC).", "r²SCAN+rVV10 single point of a molecule in our DFT code, with a search for lower electronic states, 3 runs (3 to 11 atoms): 30 to 64 s each on 8 vCPUs (AMD EPYC).", "rev-vdW-DF2 single point of a molecule in our DFT code, with a search for lower electronic states, 3 runs (3 to 11 atoms): 16 to 32 s each on 8 vCPUs (AMD EPYC).", "RPBE single point of a molecule in our DFT code, with a search for lower electronic states, 3 runs (3 to 11 atoms): 10 to 18 s each on 8 vCPUs (AMD EPYC).", "HSE06-D3(BJ) single point of a molecule in our DFT code, with a search for lower electronic states, 2 runs (3 to 4 atoms): 22 to 23 s each on 8 vCPUs (AMD EPYC).", "ωB97M-V single point of a molecule in our DFT code, with a search for lower electronic states, 2 runs (3 to 4 atoms): 60 to 68 s each on 8 vCPUs (AMD EPYC).", "ωB97M-V single point in our DFT code, with a search for lower electronic states (141 atoms): 42 s on one H100.", "HSE06-D3(BJ) single point of a molecule in our DFT code, with a search for lower electronic states (11 atoms): 11 s on one H200.", "ωB97M-V single point of a molecule in our DFT code, with a search for lower electronic states (11 atoms): 16 s on one H200.", "r²SCAN+rVV10 single point of the bulk crystal in our DFT code, with a search for lower electronic states (6 atoms): 3 s on 16 vCPUs (AMD EPYC).", "rev-vdW-DF2 single point of the bulk crystal in our DFT code, with a search for lower electronic states (6 atoms): 4 s on 16 vCPUs (AMD EPYC).", "RPBE single point of the bulk crystal in our DFT code, with a search for lower electronic states (6 atoms): 3 s on 16 vCPUs (AMD EPYC).", "HSE06-D3(BJ) single point of the bulk crystal in our DFT code, with a search for lower electronic states (6 atoms): 47 s on 16 vCPUs (AMD EPYC).", "ωB97M-V single point of the bulk crystal in our DFT code, with a search for lower electronic states (6 atoms): 15 s on one H200."]}